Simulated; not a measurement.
{"series": "Gases through monolayer 1H-MoS₂ with two S vacancies, one in each face and as close as they can be", "what_changes": "the gas", "about": "These values are gathered from the members' own records, and the series may have further members that aren't given here. A pair of members is compared in the methods that have both. The methods disagree on it if two put it in opposite orders, each by more than any stated margin, and it's otherwise too close to tell if one is within that margin. Signs are counted likewise. A percentage is null where the mean size is within the margin. Agreement between methods doesn't show that they're right.", "quantities": [{"quantity": "the highest saddle on the lowest way through that was found, over the free gas and the empty sheet (negative where it's no barrier to a molecule that comes from the gas), in eV", "methods_and_checks": ["Plane-wave PAW DFT in VASP 6.6.1, on a neutral, free-standing sheet. r²SCAN+rVV10 (in TaS₂ and NbS₂, rev-vdW-DF2) relaxed the minima and paths, which the learned potential PET-MAD-S 1.6 proposed, and the other functionals are single points at its structures. Energies are static, with no zero-point terms. This kind missed four of its five marks against measurements, in r²SCAN+rVV10, one of them only for want of two rates. The barriers out of bilayer silica's cage for Ar, Kr and Xe are 1% under, 11% over and 22% over those that we infer from release temperatures on Ru (Zhong et al., Adv. Funct. Mater. 29, 1806583), so their rise from Ar to Xe is 57% too steep. Ten wells on graphene are 19% deeper in all than values scaled from graphite's, and neon's twice as deep. Three wells' heights are within 4%. Of twelve measured limits on rates through perfect sheets, ten are met, and for two we have no rate. We found no measured barrier for a known vacancy, boundary or hole, so those are unchecked. The search can miss a lower path or minimum. Eight random cases were searched again, harder and from another seed: seven gave the same within 2 meV, and one a top 16% higher. In cells 1.8 times as large, three cases on graphene and h-BN had tops and wells within 7%. The other functionals are at the main one's lattice constant, so part of their spread is strain. In graphene and h-BN, RPBE gains about 0.8 eV for each Å by which the sheet's bonds lengthen in all, which can be most of a low barrier, and rev-vdW-DF2 a third of that. On the chalcogenides that turns the relaxations' noise into up to 0.01 eV, or all of helium's well. "], "members": [{"member": "H₂", "note": "The gas bonds to the opening on its way, so it may stay there, and block it or react further, instead of passing. On the way one of the gas's own bonds stretches to 2.1 Å, and then forms again. The search met a minimum in which the gas has broken, 0.73 eV under the free gas in r²SCAN+rVV10, which includes any change in the sheet's own form.", "r²SCAN+rVV10": 0.86, "HSE06+D3(BJ)": 0.75, "rev-vdW-DF2": 0.88, "RPBE+D3(0)": 0.89}, {"member": "He", "r²SCAN+rVV10": 4.02, "HSE06+D3(BJ)": 3.96, "rev-vdW-DF2": 3.98, "RPBE+D3(0)": 4.21}, {"member": "H₂O", "note": "There is no barrier to give, as the learned potential found no way on which the gas came through whole and left the sheet's atoms in their places. DFT didn't test that. The search met a minimum in which the gas has broken, 1.95 eV under the free gas in r²SCAN+rVV10, which includes any change in the sheet's own form. The barrier to that wasn't calculated."}, {"member": "HF", "note": "There is no barrier to give, as the learned potential found no way on which the gas came through whole and left the sheet's atoms in their places. DFT didn't test that. The search met a minimum in which the gas has broken, 1.53 eV under the free gas in r²SCAN+rVV10, which includes any change in the sheet's own form. The barrier to that wasn't calculated."}, {"member": "Ne", "note": "In r²SCAN+rVV10 the cell's moment at the top isn't that of the empty sheet and the free gas, so the top and any rate assume that the spin changes freely on the way.", "r²SCAN+rVV10": 6.04, "HSE06+D3(BJ)": 5.49, "rev-vdW-DF2": 6.68, "RPBE+D3(0)": 6.87}, {"member": "N₂", "note": "The gas bonds to the opening on its way, so it may stay there, and block it or react further, instead of passing. The search met a minimum in which the gas has bonded to the sheet, 2.41 eV under the free gas in r²SCAN+rVV10, which includes any change in the sheet's own form.", "r²SCAN+rVV10": 0.74, "HSE06+D3(BJ)": 0.72, "rev-vdW-DF2": 0.72, "RPBE+D3(0)": 0.85}, {"member": "O₂", "note": "There is no barrier to give, as the learned potential found no way on which the gas came through whole and left the sheet's atoms in their places. DFT didn't test that. The search met a minimum in which the gas has broken, 8.67 eV under the free gas in r²SCAN+rVV10, which includes any change in the sheet's own form. The barrier to that wasn't calculated."}, {"member": "Ar", "r²SCAN+rVV10": 6.24, "HSE06+D3(BJ)": 5.49, "rev-vdW-DF2": 6.16, "RPBE+D3(0)": 6.77}], "agreement": {"margin": 0.05, "all methods": {"on_each_member's_sign": {"agree": 5, "disagree": 0}, "on_each_pair's_order": {"agree": 8, "disagree": 1, "too_close_to_tell": 1}}, "HSE06+D3(BJ) against r²SCAN+rVV10": {"on_each_member's_sign": {"agree": 5, "disagree": 0}, "on_each_pair's_order": {"agree": 8, "disagree": 0, "too_close_to_tell": 2}, "mean_difference": -0.298, "mean_absolute_difference_as_percent_of_the_mean_size": 8.3, "mean_absolute_difference_in_changes_between_members_as_percent_of_their_mean_size": 12.1}, "rev-vdW-DF2 against r²SCAN+rVV10": {"on_each_member's_sign": {"agree": 5, "disagree": 0}, "on_each_pair's_order": {"agree": 9, "disagree": 1}, "mean_difference": 0.104, "mean_absolute_difference_as_percent_of_the_mean_size": 4.5, "mean_absolute_difference_in_changes_between_members_as_percent_of_their_mean_size": 9.3}, "RPBE+D3(0) against r²SCAN+rVV10": {"on_each_member's_sign": {"agree": 5, "disagree": 0}, "on_each_pair's_order": {"agree": 8, "disagree": 1, "too_close_to_tell": 1}, "mean_difference": 0.338, "mean_absolute_difference_as_percent_of_the_mean_size": 9.4, "mean_absolute_difference_in_changes_between_members_as_percent_of_their_mean_size": 12.5}}}, {"quantity": "the lowest unbonded minimum that was found at the opening before any hump of the way through, from above, over the free gas and the empty sheet (negative where it binds), in eV", "methods_and_checks": ["Plane-wave PAW DFT in VASP 6.6.1, on a neutral, free-standing sheet. r²SCAN+rVV10 (in TaS₂ and NbS₂, rev-vdW-DF2) relaxed the minima and paths, which the learned potential PET-MAD-S 1.6 proposed, and the other functionals are single points at its structures. Energies are static, with no zero-point terms. This kind missed four of its five marks against measurements, in r²SCAN+rVV10, one of them only for want of two rates. The barriers out of bilayer silica's cage for Ar, Kr and Xe are 1% under, 11% over and 22% over those that we infer from release temperatures on Ru (Zhong et al., Adv. Funct. Mater. 29, 1806583), so their rise from Ar to Xe is 57% too steep. Ten wells on graphene are 19% deeper in all than values scaled from graphite's, and neon's twice as deep. Three wells' heights are within 4%. Of twelve measured limits on rates through perfect sheets, ten are met, and for two we have no rate. We found no measured barrier for a known vacancy, boundary or hole, so those are unchecked. The search can miss a lower path or minimum. Eight random cases were searched again, harder and from another seed: seven gave the same within 2 meV, and one a top 16% higher. In cells 1.8 times as large, three cases on graphene and h-BN had tops and wells within 7%. The other functionals are at the main one's lattice constant, so part of their spread is strain. In graphene and h-BN, RPBE gains about 0.8 eV for each Å by which the sheet's bonds lengthen in all, which can be most of a low barrier, and rev-vdW-DF2 a third of that. On the chalcogenides that turns the relaxations' noise into up to 0.01 eV, or all of helium's well. "], "members": [{"member": "H₂", "r²SCAN+rVV10": -0.064, "HSE06+D3(BJ)": -0.107, "rev-vdW-DF2": -0.069, "RPBE+D3(0)": -0.084}, {"member": "He", "r²SCAN+rVV10": -0.021, "HSE06+D3(BJ)": -0.038, "rev-vdW-DF2": -0.025, "RPBE+D3(0)": -0.03}, {"member": "H₂O", "r²SCAN+rVV10": -0.225, "HSE06+D3(BJ)": -0.21, "rev-vdW-DF2": -0.184, "RPBE+D3(0)": -0.172}, {"member": "HF", "r²SCAN+rVV10": -0.226, "HSE06+D3(BJ)": -0.217, "rev-vdW-DF2": -0.193, "RPBE+D3(0)": -0.227}, {"member": "Ne", "r²SCAN+rVV10": -0.085, "HSE06+D3(BJ)": -0.064, "rev-vdW-DF2": -0.052, "RPBE+D3(0)": -0.052}, {"member": "N₂", "r²SCAN+rVV10": -0.145, "HSE06+D3(BJ)": -0.202, "rev-vdW-DF2": -0.137, "RPBE+D3(0)": -0.154}, {"member": "O₂", "r²SCAN+rVV10": -0.166, "HSE06+D3(BJ)": -0.151, "rev-vdW-DF2": -0.15, "RPBE+D3(0)": -0.136}, {"member": "Ar", "r²SCAN+rVV10": -0.149, "HSE06+D3(BJ)": -0.189, "rev-vdW-DF2": -0.132, "RPBE+D3(0)": -0.134}], "agreement": {"margin": 0.02, "all methods": {"on_each_member's_sign": {"agree": 8, "disagree": 0}, "on_each_pair's_order": {"agree": 21, "disagree": 2, "too_close_to_tell": 5}}, "HSE06+D3(BJ) against r²SCAN+rVV10": {"on_each_member's_sign": {"agree": 8, "disagree": 0}, "on_each_pair's_order": {"agree": 21, "disagree": 2, "too_close_to_tell": 5}, "mean_difference": -0.0121, "mean_absolute_difference_as_percent_of_the_mean_size": 20.1, "mean_absolute_difference_in_changes_between_members_as_percent_of_their_mean_size": 41.3}, "rev-vdW-DF2 against r²SCAN+rVV10": {"on_each_member's_sign": {"agree": 8, "disagree": 0}, "on_each_pair's_order": {"agree": 23, "disagree": 0, "too_close_to_tell": 5}, "mean_difference": 0.0174, "mean_absolute_difference_as_percent_of_the_mean_size": 14.5, "mean_absolute_difference_in_changes_between_members_as_percent_of_their_mean_size": 23.4}, "RPBE+D3(0) against r²SCAN+rVV10": {"on_each_member's_sign": {"agree": 8, "disagree": 0}, "on_each_pair's_order": {"agree": 22, "disagree": 1, "too_close_to_tell": 5}, "mean_difference": 0.0115, "mean_absolute_difference_as_percent_of_the_mean_size": 15.7, "mean_absolute_difference_in_changes_between_members_as_percent_of_their_mean_size": 34.3}}}]}